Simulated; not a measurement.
{"formula": "SrSn3", "space_group": "R-3m", "property": "dilute substitutional solute", "of": {"solute": "Cr"}, "method": {"name": "r²SCAN supercell, relaxed in a fixed cell and corrected for its strain", "program": "dft", "known_error": "In pure non-magnetic metals, plain r²SCAN missed 22 measured heats of solution by 0.13 eV on average and up to 0.5, 32 changes of volume by 0.6 Å³ and up to 3.8, with transition metals' the worst, and 18 bindings with a vacancy by 0.07 eV and up to 0.2, and all three heats at saturation were 0.3 to 0.7 eV too high; no compound was checked."}, "notes": ["One atom of Cr took the place of one of Sn or Sr in a supercell of 48 atoms that repeats every 12.0 Å, and the atoms were relaxed in the fixed cell. Each of four unlike sites was calculated.", "An element's sites are numbered in the order in which the structure lists them.", "The values leave out spin–orbit coupling.", "The remaining notes are on the crystal's structure and ground state.", "r²SCAN puts grey tin, the reference for Sn, about 0.1 eV per atom too far below white tin, the metal (against the real difference in Mehl et al., arXiv:2010.07168). So a metal's formation energy can be about 0.1 eV too high for each Sn atom, as our fit to measured intermetallics also finds, with a wide scatter. That changes its energy above the hull only where elemental Sn is a competing phase."], "structure": {"cell": {"a": 6.918, "c": 34.377}, "sites": [["Sr", "6c", 0, 0, 0.138], ["Sr", "6c", 0, 0, 0.2969], ["Sn", "18h", 0.1451, 0.8549, 0.4519], ["Sn", "18h", 0.1556, 0.8444, 0.0464]], "relaxed_in": "r²SCAN", "starting_structure": "a calculated one from the Materials Project"}, "values": {"heat_of_solution_from_its_element_eV": null, "heat_of_solution_at_saturation_eV": null, "change_of_volume_Å3_per_solute_atom": null}, "ground_state": {"method": "r²SCAN", "program": "dft", "energy_above_hull_meV_per_atom": 63, "magnetic_order": "none"}, "notes_on_the_results": {"notes": ["With the Cr on Sn1, a check fails. One Sr lies 7.6 Å away, about as far as the supercell reaches, yet its bond to one Sn, which is 4.8 Å from the defect, goes from 3.62 to 3.36 Å. So the distortion may be that of the defect and its copies together, and a lone one's may differ. So the numbers below are only as calculated, and none counts as a value.", "Its heat of solution on Sn2 is 0.90 eV, counted from antiferromagnetic bcc Cr (space group Im-3m). By these energies the host lies above a mixture of other phases, and so can't grow in equilibrium. The conditions that those would set stand in for its growth, with a chemical potential, counted from the element at 0 K, of 0.00 eV for Sn. The heat would be 0.91 eV on Sn1, 1.38 eV on Sr1 and 1.39 eV on Sr2. None of the compounds of Cr that were calculated would form first in that growth, so the heat at saturation is the same. The higher the heat at saturation, the less dissolves. The host lies 63 meV per atom above its competing phases of other formulas, and is taken as level with them for the chemical potentials, which is a convention: setting them by the host and some of those phases could move a heat by many times that much. r²SCAN puts the magnetic metal Cr too low in energy beside many of its compounds, so a heat that is counted from it may be some tenths of an eV too high, above all where the solute loses its moment.", "With the Cr on Sn2, relaxing moves the nearest atoms: 8 Sn by 0.10 to 0.25 Å inwards; 4 Sr by up to 0.19 Å outwards. The Cr ends 0.09 Å off the site, and as nearest neighbours has 8 Sn at 3.06 to 3.50 Å and 4 Sr at 3.56 to 3.72 Å. By the cell's stress and the host's bulk modulus, each atom of Cr would shrink the crystal by 10.2 Å³, or 34% of a mean atom's volume. The Cr has a moment of 4.14 μB. A real solute's may fluctuate or be screened, which this calculation can't show, and its size and heat depend on it. The cell has a net moment of 4.28 μB, along the solute's.", "On Sr1 the Cr would change the volume by −13.5 Å³, ends 0.85 Å off the site, has a moment of 3.99 μB, and has 5 Sn at 2.84 to 3.18 Å. On Sr2 it would change the volume by −17.6 Å³, ends 1.08 Å off the site, has a moment of 3.93 μB, and has 5 Sn at 2.86 to 3.26 Å.", "No site between the atoms was calculated. Each cell was relaxed again after the Cr had been pushed 0.3 Å off its place, so that no symmetry could hold it. That gained no more than 0.02 eV. A lower form may still have been missed. Zero-point motion and the entropy of vibrations are left out."]}, "run_times": {"this_property": ["Choice of a supercell: 3 s on 16 vCPUs (AMD EPYC).", "r²SCAN single point (16 atoms, 324 k-points): 1.9 min on 4 vCPUs (Intel Xeon 6975P-C).", "r²SCAN single point, 14 runs: from 20 s (16 atoms, 324 k-points) to 11 min (48 atoms, 108 k-points, spin-polarised) on 16 vCPUs, summing to 47 min.", "r²SCAN relaxation in a fixed cell, 16 runs (48 atoms, 18 k-points): from 44 s (4 steps) to 10 min (27 steps) on 16 vCPUs, summing to 61 min.", "Together these used 29 vCPU-hours.", "Its runs, timed or not, include those on the perfect crystal, but not any shared ones behind its elements' energies and its competing phases."]}}